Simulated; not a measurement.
{"formula": "BiIn2RuO8", "space_group": "Cmmm", "property": "altermagnetism and spin splitting", "method": {"name": "r²SCAN", "program": "dft", "known_error": "Its classing of a given order agreed with a second analysis for all 137 antiferromagnets in our tests, so it is as sure as the calculated order and structure."}, "notes": ["These values belong to the calculated collinear order, which may well not be the real one, and another order would have others.", "In the calculated order, spins are opposed in half of the Ru–Ru pairs at 4.81 Å and in all at 6.53 Å. The real crystal's pattern can be another.", "The values leave out spin–orbit coupling.", "The remaining notes are on the crystal's structure and ground state.", "The magnetic orders were compared without spin–orbit coupling, which is strong on Ru, and can change which is lowest.", "r²SCAN can choose the wrong magnetic order, or give one to a crystal that really has none."], "caution": "The crystal's structure or ground state is in some doubt; see the notes after the results.", "values": {"is_altermagnet": false, "largest_spin_moment_within_a_sphere_μB": 0.55}, "structure": {"cell": {"a": 6.729, "b": 6.881, "c": 6.532}, "sites": [["Bi", "2a", 0, 0, 0], ["In", "4l", 0, 0.5, 0.2555], ["Ru", "2d", 0, 0, 0.5], ["O", "4g", 0.3076, 0, 0], ["O", "4h", 0.2799, 0, 0.5], ["O", "8n", 0, 0.1855, 0.2711]], "relaxed_in": "r²SCAN", "starting_structure": "a calculated one from the Alexandria database"}, "ground_state": {"method": "r²SCAN", "program": "dft", "energy_above_hull_meV_per_atom": 42, "magnetic_order": "antiferromagnetic"}, "notes_on_the_results": {"notes": ["It isn't an altermagnet, since a translation takes one spin's atoms to the other's, which makes the two spins' bands the same at every k-point. None of the orders that were searched is one.", "The remaining notes are on the crystal's structure and ground state.", "Without a U, the gap in r²SCAN of a compound with moments on an open d shell can be several times too narrow."]}}